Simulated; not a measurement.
{"formula": "Y3CuGe2", "space_group": "Pnma", "property": "orbital make-up of the electronic states", "method": {"name": "r²SCAN, with Löwdin's projections of the states", "program": "our DFT code", "known_error": "In our tests on 61 crystals, our DFT code and VASP agreed within 0.05 eV on a centre and 1 point on a share nine times in ten, but another choice of orbitals often changes a share by 10 to 60% of itself, and typically moves a centre by 0.1 eV, or by 0.3 for an early metal's d and 0.7 for a metal's p."}, "notes": ["Our DFT code projects the states on free atoms' orbitals, made orthogonal by Löwdin's method, and our own script averages over energy, so counts and shares are approximate.", "A shell's centre is the mean energy of the middle 80% of its filled states, over all its element's atoms, and its marks are the means around their 10% and 90% points. Its count includes its share of the bonds, so a formally empty shell has one too.", "Energies are from the Fermi level, and states are counted down to −12 eV, or −17 for Y 4d, Ge 4s and Ge 4p. A shell may have gaps between its marks, so its centre is a mean and needn't be a level. Weight in a distant band can pull a mark far out, and the centre too.", "Densities of states are of both spins, and are converged to about 5%, except beside narrow peaks and in dips. Those at the Fermi level are averaged over about 0.1 eV, so beside a steep edge they take in its tail.", "The rest of the states lies in shells that aren't named, such as most elements' outer s, or in no orbital, as between the atoms. Most metals' empty p shells aren't projected on, so their neighbours' counts and shares take in part of that weight.", "The d shell of Y is wide enough to take in part of the neighbours' states, so its weight in the filled states and at the Fermi level can be too high."], "values": {"filled_shells": {"Y 4d": {"electrons_per_atom": 2.0, "centre_eV": -1.92, "lower_mark_eV": -6.4, "upper_mark_eV": -0.2}, "Cu 3d": {"electrons_per_atom": 9.7, "centre_eV": -3.53, "lower_mark_eV": -4.0, "upper_mark_eV": -2.6}, "Ge 4s": {"electrons_per_atom": 1.4, "centre_eV": -8.6, "lower_mark_eV": -9.3, "upper_mark_eV": -6.0}, "Ge 4p": {"electrons_per_atom": 3.4, "centre_eV": -2.24, "lower_mark_eV": -4.2, "upper_mark_eV": -0.9}}, "states_at_the_fermi_level_per_eV_per_atom": 0.54, "mean_states_per_eV_per_atom_in_ranges_from_the_fermi_level": {"−1.5 to 0 eV": 0.64, "−0.3 to 0 eV": 0.71, "0 to 0.3 eV": 0.44, "0 to 1.5 eV": 0.57}, "shares_at_the_fermi_level_percent": {"Y 4d": 73, "Ge 4p": 11, "Cu 3d": 3, "the rest": 13}, "states_at_the_fermi_level_per_eV_per_atom_of_its_element": {"Y 4d": 0.78, "Cu 3d": 0.089, "Ge 4s": 0.007, "Ge 4p": 0.18}}, "structure": {"cell": {"a": 11.349, "b": 4.187, "c": 11.515}, "sites": [["Y", "4c", 0.0607, 0.25, 0.1242], ["Y", "4c", 0.2117, 0.25, 0.8022], ["Y", "4c", 0.3773, 0.25, 0.0599], ["Cu", "4c", 0.133, 0.25, 0.3624], ["Ge", "4c", 0.3096, 0.25, 0.4943], ["Ge", "4c", 0.479, 0.25, 0.8158]], "relaxed_in": "r²SCAN", "starting_structure": "a calculated one from the Alexandria database"}, "ground_state": {"method": "r²SCAN", "program": "our DFT code", "energy_above_hull_meV_per_atom": 11, "magnetic_order": "none"}, "notes_on_the_results": {"notes": ["Within 1.5 eV of the Fermi level the density of states, per eV and atom and averaged over about 0.1 eV, is highest (0.96) at −1.45 eV. It stays above half of that from −2.68 to −0.88 eV, which reaches beyond those 1.5 eV. Within 1.5 eV of the Fermi level it is lowest (0.18) at −0.60 eV."]}, "run_times": {"this_property": ["Our DFT code, r²SCAN single point with density of states (24 atoms, 81 k-points, 576-point k-mesh for the density of states): 4.4 min on 16 vCPUs (Intel Xeon)."]}}